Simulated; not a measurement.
{"formula": "BiSb3Se6", "space_group": "P2_1/m", "property": "self-trapping of a carrier as a small polaron", "of": {"carrier": "electron"}, "method": {"name": "r²SCAN+rVV10 supercell at one k-point, searched from several distortions in PBEsol, with the carrier's self-interaction avoided by taking its energy from an orbital of the distorted, neutral cell and its forces from a run with a twentieth of it", "program": "VASP 6.6.1, with our DFT code for the permittivities", "known_error": "In 34 cases in oxides and halides, of which only three were free holes, it agreed with measurement on whether a carrier traps itself."}, "notes": ["A starting distortion around a single atom was calculated for Sb and Bi, and for no other element.", "Only a few of the crystal's bonds and sites were distorted, so a trap elsewhere isn't ruled out.", "The values leave out spin–orbit coupling.", "The remaining notes are on the crystal's structure and ground state.", "The ground state's band edges weren't searched for again with spin–orbit coupling, so its gap with that may be too wide. The ground state's two gaps alone don't show whether spin–orbit coupling has inverted the bands.", "Without spin–orbit coupling, the gap in r²SCAN+rVV10 of a compound of Pb, Bi or Po can be far wider than the real one, as it is in PbTe and Bi₂Te₃.", "With spin–orbit coupling a gap in r²SCAN+rVV10 is usually too narrow, unless the bands are inverted, so it needn't be nearer the real one than the gap without."], "values": {"trapping_energy_eV": 0.0}, "structure": {"cell": {"a": 11.912, "b": 4.034, "c": 12.282, "beta": 105.68}, "sites": [["Bi", "2e", 0.1757, 0.25, 0.4963], ["Sb", "2e", 0.3521, 0.25, 0.9323], ["Sb", "2e", 0.5865, 0.25, 0.6448], ["Sb", "2e", 0.9426, 0.25, 0.1678], ["Se", "2e", 0.1313, 0.25, 0.9836], ["Se", "2e", 0.2521, 0.25, 0.2946], ["Se", "2e", 0.5859, 0.25, 0.9066], ["Se", "2e", 0.6128, 0.25, 0.4397], ["Se", "2e", 0.7589, 0.25, 0.2428], ["Se", "2e", 0.975, 0.25, 0.6204]], "relaxed_in": "r²SCAN+rVV10", "starting_structure": "a calculated one from the Alexandria database"}, "ground_state": {"method": "r²SCAN+rVV10", "program": "our DFT code", "energy_above_hull_meV_per_atom": 23, "magnetic_order": "none"}, "notes_on_the_results": {"notes": ["The supercell has 60 atoms, and its images lie 11.9 Å apart. In that cell, at one mean-value k-point, away from Γ, VASP relaxed six starting distortions with PBEsol, in which none bound the electron, and then the likeliest of them with r²SCAN+rVV10. In r²SCAN+rVV10, at that k-point, the undistorted cell's lowest empty orbital is 46% on Sb, 32% on Se and 22% on Bi, counting only what lies within spheres about the atoms, which would miss much of it if it is s-like.", "No self-trapped electron was found. From the likeliest starting structure it spread too far to count as localised in both functionals, even when the forces that it exerts on the atoms were artificially increased. So the trapping energy is given as 0. A large polaron, wider than the cell, isn't ruled out."]}, "run_times": {"this_property": ["Our DFT code, r²SCAN single point, 2 runs (20 atoms): 9 s (18 k-points) and 41 s (72 k-points) on 4 vCPUs.", "Our DFT code, r²SCAN single point with band energies, 2 runs (20 atoms, 48 k-points): 61 s (bands at 26 k-points) and 90 s (bands at 101 k-points) on 4 vCPUs (Intel Xeon 6975P-C).", "Our DFT code, r²SCAN single point with band energies (20 atoms, 48 k-points, bands at 53 k-points): 3 s on one H100 GPU.", "Our DFT code, r²SCAN DFPT Γ-point phonons, permittivity and Born charges with their ground state (20 atoms, 48 k-points, 144-point k-mesh for the density and further k-points of its own for the field's response): 6.9 min on 16 vCPUs (AMD EPYC).", "Our DFT code, r²SCAN DFPT Γ-point phonons with their ground state (20 atoms, 180 k-points): 5.4 min on 16 vCPUs (AMD EPYC)."]}}